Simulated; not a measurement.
{"formula": "CeVO4", "space_group": "I4_1/amd", "property": "relaxed structure and ground state", "method": {"name": "PBEsol", "program": "dft", "in_general": "The crystal is relaxed with density functional theory in a plane-wave PAW code, using PBEsol, a GGA functional, with spin. DFT starts from a learned potential's guess (PET-MAD or PET-OMat) where that lies near the starting structure, and from the starting structure too where the guess goes far. A few collinear magnetic orders are tried wherever a moment survives, and the relaxation keeps the starting symmetry unless such an order lowers it. All this is at 0 K, for perfectly ordered crystals, without zero-point energy, spin–orbit coupling, a Hubbard U or long-range dispersion forces.", "caveats": ["The ground state's runs didn't search the filling of the open d or f shell, so a state of lower energy, perhaps with a gap, may have been missed."]}, "notes": ["Ce's 4f electrons are in the valence. Functionals often place such levels poorly, and we haven't tested PBEsol on them."], "caution": "Some of these results are doubtful; see the notes after them.", "values": {"volume_Å3_per_atom": 14.06, "density_g_per_cm3": 5.02, "formation_energy_eV_per_atom": -2.999, "band_gap_eV": 0.0, "magnetic_order": "ferromagnetic", "net_spin_moment_μB_per_formula_unit": 1.0, "largest_atomic_spin_moment_μB": 0.68}, "structure": {"origin_choice": 2, "cell": {"a": 7.265, "c": 6.395}, "sites": [["Ce", "4a", 0, 0.75, 0.125], ["V", "4b", 0, 0.25, 0.375], ["O", "16h", 0, 0.0677, 0.2024]], "relaxed_in": "PBEsol", "starting_structure": "a measured one from the Crystallography Open Database", "before_relaxation": {"space_group": "I4_1/amd", "origin_choice": 2, "cell": {"a": 7.383, "c": 6.485}, "sites": [["Ce", "4a", 0, 0.75, 0.125], ["V", "4b", 0, 0.25, 0.375], ["O", "16h", 0, 0.0717, 0.2066]]}}, "measured": ["Measured at an unlisted temperature: a = 7.383 Å and c = 6.485 Å (Zeitschrift für Naturforschung B 45, 598, 1990; COD 7223689). The relaxed volume is 4.5% smaller. In the measured cell, the relaxed fractional coordinates put every atom within 0.04 Å of its measured place."], "notes_on_the_results": {"notes": ["Relaxed CeVO₄: space group I4_1/amd, 12 atoms in the primitive cell, 14.06 Å³ per atom, 5.02 g/cm³", "Neighbours: Ce has 8 O (4 at 2.36 and 4 at 2.48 Å) [distorted CeO₈ triangular dodecahedron]. V has 4 O at 1.72 Å [VO₄ tetrahedron, angles 100 to 114°]. O has 1 V at 1.72 Å and 2 Ce at 2.36 and 2.48 Å. The shortest Ce–V distance is 3.20 Å, Ce–Ce 3.97 Å and V–V 3.97 Å.", "Formation energy: −2.999 eV per atom, from fcc Ce (space group Fm-3m), bcc V (space group Im-3m) and O₂ molecules.", "Magnetism: ferromagnetic, with a net moment of 1.00 μB per formula unit (μ₀M = 0.138 T). The moments within atomic spheres, whose radii are about 0.4 of each atom's shortest bond and so grow with it, are Ce 0.68, V 0.20 μB.", "This is the lowest state found from 17 collinear starts. On the structure relaxed from parallel spins, rougher runs with fewer k-points give the states these energies in meV per Ce, by the share of Ce–Ce pairs that are opposed: parallel, 0; 1/4 at 3.97 Å and half at 6.05 Å (0.1 μB on V), +34; half at 3.97 Å and half at 6.05 Å (0.1 μB on V), +44; half at 3.97 Å and all at 6.05 Å (no moment on V), +50. With each relaxed and with the full k-points, the best other state lies 33 meV per Ce higher. The list leaves out further states, from +54 up.", "The V ions lie on a symmetry axis with their d level partly filled. Uniform strains that split it led to no clearly lower state, but no run started from a Jahn–Teller distortion that alternates from ion to ion. So PBEsol could have missed a gap that needs such a distortion, or an order of the orbitals or charges.", "Band gap (PBEsol): none, so it is a metal. The density of states at the Fermi level, averaged over about 0.1 eV, is 1.00 per eV per atom. Its spin polarisation is 100%, in favour of the majority spin. It is a half-metal: the minority spin has a gap of 3.27 eV, with the Fermi level 3.16 eV above the gap's lower edge."]}, "run_times": {"this_calculation": ["PBEsol single point, 19 runs: from 2 s (12 atoms, 5×5×5 k-mesh, light settings) to 71 s (12 atoms, 4×4×4 k-mesh, spin-polarised, light settings) on 4 vCPUs (AMD EPYC), summing to 9.4 min.", "PBEsol single point, 6 runs (24 atoms, spin-polarised): from 18 s (64 k-points, light settings) to 82 s (256 k-points) on 16 vCPUs (AMD EPYC), summing to 4.0 min.", "PBEsol relaxation, 3 runs (spin-polarised): from 20 s (12 atoms, 6×6×6 k-mesh, 7 steps) to 6.3 min (24 atoms, 256 k-points, 5 steps) on 16 vCPUs, summing to 7.2 min.", "PBEsol single point with band energies (12 atoms, 8×8×8 k-mesh, bands at 146 k-points, spin-polarised): 12 s on 16 vCPUs (AMD EPYC).", "PBEsol single point with band energies (12 atoms, 8×8×8 k-mesh, bands at 21 k-points, spin-polarised): 33 s on 4 vCPUs (AMD EPYC).", "Together these used 3.7 vCPU-hours."]}}